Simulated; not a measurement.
{"formula": "Cu2HgSiTe2S2", "space_group": "C2", "property": "point defect", "of": {"defect": "N on S's site"}, "method": {"name": "r²SCAN supercell at one k-point, searched from several starting structures in PBEsol, corrected for its size, and set against HSE06's band edges", "program": "VASP 6.6.1, with our DFT code for the band edges and the permittivity, and pydefect 0.10.1 for the correction", "known_error": "Twenty-four acceptors' levels were 0.26 eV from measured ones on average, and mostly too deep; formation energies were 0.5 eV off for Schottky and Frenkel pairs, nearly all in halides, and a like calculation of neutral oxygen vacancies was 0.8 eV off."}, "notes": ["Only the nearest neighbours are listed, so longer bonds may be left out.", "The remaining notes are on the crystal's structure and ground state.", "r²SCAN puts Cu's and Ag's filled d levels too high, so such a compound's gap is typically 0.6 to 1.1 eV too narrow, and can close."], "caution": "Some of these results are doubtful; see the notes after them.", "structure": {"cell": {"a": 12.314, "b": 5.816, "c": 5.8, "beta": 116.01}, "sites": [["Cu", "4c", 0.2499, 0, 0.3033], ["Hg", "2a", 0, 0.5007, 0], ["Si", "2b", 0, 0.0482, 0.5], ["Te", "4c", 0.1412, 0.7927, 0.861], ["S", "4c", 0.1261, 0.2376, 0.4032]], "relaxed_in": "r²SCAN", "starting_structure": "a calculated one from the Open Quantum Materials Database"}, "values": {"host_band_gap_eV": 1.01, "stable_charges": [0, -1], "transition_levels": [{"charges": "0/-1", "above_valence_band_eV": 0.02, "below_conduction_band_eV": 0.99, "kind": "shallow acceptor"}], "formation_energy_with_fermi_level_at_valence_band_top_eV": {"0": 3.23, "-1": 3.25}, "formation_energy_with_fermi_level_in_mid_gap_eV": 2.74, "growth_for_these_energies": {"favours_the_defect": "most", "chemical_potentials_from_elements_at_0_K_eV": {"N": -2.03, "S": -1.0}, "in_equilibrium_with": ["the phases into which the crystal would decompose, in its place", "solid Cu₄Si from our own calculations", "solid SiS₂ from the Materials Project", "solid Cu₅Si₂S₇ (structure by analogy)", "solid Si₃N₄ from the Materials Project"]}}, "ground_state": {"method": "r²SCAN", "program": "our DFT code", "energy_above_hull_meV_per_atom": 76, "magnetic_order": "none"}, "notes_on_the_results": {"notes": ["Charges from +1 to −1 were calculated, in a supercell of 48 atoms whose images lie 10.8 Å apart. There, at one mean-value k-point, away from Γ, VASP relaxed ten defect structures with PBEsol, and then, with r²SCAN, the best at each charge that the defect held. A relaxation stops, often at its first step in the second functional, once it is predicted to gain under 4 meV more in the first or 8 meV in the second, and that gain is counted. One that runs out of steps may have up to 50 meV left. The size correction (after Kumagai and Oba) uses a static permittivity of 12.1 to 15.4 by axis, from our DFT code's perturbation theory with r²SCAN. That functional gives this crystal a direct gap of only 0.39 eV, so the permittivity is a rough one, from a coarse k-mesh that avoids the points of high symmetry.", "Aligned by the mean electrostatic potential, HSE06's valence-band top lies 0.51 eV below r²SCAN's, and its conduction-band bottom 0.11 eV above r²SCAN's, whose gap is 0.39 eV with the supercell's settings. These values leave out spin–orbit coupling, which narrows the ground state's gap by 0.04 eV. Unless it is said below, a deep level stays put while those edges move, so its depth changes by that edge's shift.", "The level (0/−1) is shallow: no deeper state of its hole was found by a search that began in PBEsol, and a hydrogen-like model with a calculated band mass of 0.34 free-electron masses binds it by roughly 0.023 eV.", "At a charge of −1, it has 1 Si at 1.68 Å, 2 Cu at 1.92 to 1.98 Å and 1 Hg at 2.32 Å, where S had 1 Si at 2.17 Å, 2 Cu at 2.30 Å and 1 Hg at 2.65 Å, and lies 0.3 Å off the site, and one Cu atom has moved 1.0 Å towards the defect's site.", "These energies put the crystal 76 meV per atom above its competing phases of other formulas, so it is taken as level with them, which narrows the chemical potentials' range or fixes them.", "With the Fermi level at the valence-band top, the formation energy is 3.58 eV at a charge of +1. By these runs that charge is never stable, and in a larger cell the defect may not keep it.", "N₂ is taken as no richer than at 1000 K and 1 bar, and all else is at 0 K. No growth is in equilibrium with so unstable a crystal. Its own atoms' chemical potentials are on average 0.08 eV higher than those that are used, and one element's may be many times that, which would shift the formation energies, but not the levels."]}, "run_times": {"this_property": ["Our DFT code, r²SCAN single point (8 atoms, 48 k-points): 9 s on 4 vCPUs (AMD EPYC).", "Our DFT code, HSE06 single point with band energies (8 atoms, 75 k-points, bands at 2 k-points): 3.2 min on 16 vCPUs (Intel Xeon).", "Our DFT code, r²SCAN single point with band energies (8 atoms, 5×5×5 k-mesh, bands at 4 k-points): 17 s on 4 vCPUs (AMD EPYC).", "Our DFT code, r²SCAN DFPT permittivity and Born charges with their ground state (8 atoms, 50 k-points): 2.5 min on 16 vCPUs (AMD EPYC).", "Our DFT code, r²SCAN DFPT Γ-point phonons with their ground state (8 atoms, 50 k-points): 13 min on 16 vCPUs (Intel Xeon).", "pydefect, finite-size charge corrections, 9 runs: 2 to 3 s each on 4 vCPUs (AMD EPYC), summing to 24 s.", "Its runs, timed or not, include those on the perfect crystal, and any on an element, but not those behind its hull of competing phases."]}}